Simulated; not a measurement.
{"formula": "EuRhAl4Si2", "space_group": "P4/mmm", "property": "relaxed structure and formation energy", "method": {"name": "r²SCAN", "program": "dft", "known_error": "On alloys and other crystals with few anions or none in our tests, it missed measured formation enthalpies by 0.05 eV per atom and volumes by 1.5% on average. Its competing phases and elements may have used one too. Put on one zero, their energies agreed within 0.13 meV per atom in nine of ten, but about one magnetic run in fifty ended in another state."}, "notes": ["A learned potential took the relaxation's first steps, and DFT finished it. No distortion of lower symmetry was looked for, except any that an order of spins or orbitals brings, so the crystal may be unstable against one.", "The hull is built from a list of measured and predicted phases of these elements, in the same method. Most of those were relaxed by a learned potential and then loosely by DFT, which in a few left the potential's cell as it was.", "In our tests the cohesive energies of 22 transition metals missed by 0.4 eV per atom on average, and a compound carries its elements' errors in proportion.", "The states at the Fermi level are averaged over about 0.1 eV.", "Our list of phases has no other structure of this formula, so none was compared.", "r²SCAN puts Eu's filled 4f levels too high, which narrows the gap of a compound of divalent Eu or closes it, and its volume can be 5% too small.", "r²SCAN can choose the wrong magnetic order in a metal."], "caution": "Some of these results are doubtful; see the notes after them.", "structure": {"cell": {"a": 4.172, "c": 8.226}, "sites": [["Eu", "1a", 0, 0, 0], ["Rh", "1b", 0, 0, 0.5], ["Al", "4i", 0, 0.5, 0.3321], ["Si", "2h", 0.5, 0.5, 0.1425]], "relaxed_in": "r²SCAN", "before_relaxation": {"source": "a measured one from the Crystallography Open Database", "space_group": "P4/mmm", "cell": {"a": 4.176, "c": 8.289}, "sites": [["Eu", "1a", 0, 0, 0], ["Rh", "1b", 0, 0, 0.5], ["Al", "4i", 0, 0.5, 0.332], ["Si", "2h", 0.5, 0.5, 0.1426]]}}, "values": {"formation_energy_eV_per_atom": -0.631, "energy_above_hull_meV_per_atom": 0, "cohesive_energy_eV_per_atom": 4.55, "band_gap_eV": 0.0, "states_at_fermi_level_per_eV_per_atom": 0.28, "unenhanced_sommerfeld_coefficient_mJ_per_K2_per_mol_of_atoms": 0.65, "density_g_per_cm3": 4.86, "volume_Å3_per_atom": 17.9, "magnetic_order": "antiferromagnetic", "kind_of_order_is_decided_in_this_method": false, "net_moment_μB_per_formula_unit": 0.0, "dimensions_of_bonding": 3, "is_polar": false, "nearest_neighbours_Å": {"Si–Si": 2.34, "Rh–Al": 2.5, "Eu–Si": 3.17}, "neighbours": {"Eu": "8 Si at 3.17 Å and 8 Al at 3.44 Å", "Rh": "8 Al at 2.50 Å [cube]", "Al": "2 Rh at 2.50 Å, 2 Si at 2.60 Å, 5 Al (1 at 2.76 and 4 at 2.95 Å) and 2 Eu at 3.44 Å", "Si": "1 Si at 2.34 Å, 4 Al at 2.60 Å and 4 Eu at 3.17 Å"}, "lowest_mixture_of_other_formulas": [{"formula": "EuAl2Si2", "space_group": "P-3m1", "share_of_atoms": 0.469, "formation_energy_eV_per_atom": -0.402, "structure_is_from": "the Materials Project"}, {"formula": "Rh2Al5", "space_group": "P6_3/mmc", "share_of_atoms": 0.438, "formation_energy_eV_per_atom": -0.797, "structure_is_from": "the Materials Project"}, {"formula": "EuSi2", "space_group": "I4_1/amd", "share_of_atoms": 0.094, "formation_energy_eV_per_atom": -0.571, "structure_is_from": "the Materials Project"}], "energy_above_that_mixture_meV_per_atom": -41}, "measured": ["Measured at 295 K: a = 4.176 Å and c = 8.289 Å (Maurya et al., Inorganic Chemistry, 2014; COD 4337314). The relaxed volume is 0.9% smaller. In the measured cell, the relaxed fractional coordinates put every atom within 0.01 Å of its measured place.", "The measured Néel temperature of its Eu atoms is 11.7 K, to an incommensurate order, by heat capacity, on a single crystal (Maurya et al., Scientific Reports, 2015).", "The measured direction of the moments is along c, at 1.8 K, from magnetisation curves, on a single crystal (Maurya et al., arXiv:1411.0379, 2014).", "The measured Weiss temperature is 6.9 K, in the basal plane, from the magnetic susceptibility, on a single crystal (Maurya et al., Scientific Reports, 2015).", "The measured valence of the f ion is 2.00, at 4.2 K, by Mössbauer spectroscopy (Maurya et al., arXiv:1411.0379, 2014).", "The measured effective moment of the f ion is 7.83 μB, along c, from the magnetic susceptibility, on a single crystal (Maurya et al., arXiv:1411.0379, 2014).", "The measured effective moment of the f ion is 7.84 μB, in the basal plane, from the magnetic susceptibility, on a single crystal (Maurya et al., Scientific Reports, 2015).", "The measured hyperfine field of its Eu atoms is 30.2 T, at 4.2 K, by Mössbauer spectroscopy (Maurya et al., arXiv:1411.0379, 2014).", "Measured: saturation moment per atom 0.875 μB (tetragonal ordered KCu4S3-type, single crystal, 1.8 K, isothermal magnetization).", "Measured: volume 18.07 Å³/atom (295 K, diffraction)."], "notes_on_the_results": {"notes": ["The formation energy is relative to distorted bcc Eu (antiferromagnetic in r²SCAN), fcc Rh, fcc Al and diamond Si.", "The relaxed crystal is itself among the listed phases, and the Materials Project or the COD lists a sample in its space group.", "The magnetic order is undecided, since the lowest states are too close to rank with confidence.", "Its electrons could fill whole bands, but these overlap the next by at least 0.85 eV."]}, "run_times": {"relaxation_and_ground_state": ["r²SCAN single point, 8 runs (spin-polarised): from 7 s (8 atoms, 64 k-points) to 21 s (16 atoms, 147 k-points, light settings) on 4 vCPUs (AMD EPYC), summing to 1.9 min.", "r²SCAN single point, 4 runs (16 atoms, spin-polarised): from 9 s (150 k-points, light settings) to 14 s (288 k-points) on 16 vCPUs (AMD EPYC), summing to 46 s.", "r²SCAN relaxation, 2 runs (spin-polarised): 11 s (8 atoms, 294 k-points, 6 steps) and 19 s (16 atoms, 288 k-points, 4 steps) on 16 vCPUs (AMD EPYC).", "r²SCAN single point with band energies (16 atoms, 288 k-points, bands at 97 k-points, spin-polarised): 33 s on 16 vCPUs (AMD EPYC).", "Together these used 36 vCPU-minutes."]}}